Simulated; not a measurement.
{"formula": "RbNpTaO6", "space_group": "Imma", "property": "effective masses", "method": {"name": "r²SCAN without spin–orbit coupling or phonons, as the bare bands' conductivity masses, averaged over each edge's carriers at 300 K", "program": "The DFT code and BoltzTraP2 26.3.1"}, "notes": ["A carrier's mass is the harmonic mean over directions.", "The distance to the next band is the least at one k-point, among the states within 0.1 eV of the edge.", "The moments are held in their order, which a real crystal may have lost at 300 K. Another order, even of nearly the same energy, can halve or double a heavy mass.", "Values are capped at 50 mₑ. A heavier mass is only rough, and the interpolation's noise can make it far too light.", "In reality an actinide's 5f bands are much changed by spin–orbit coupling and by correlation, which are left out, so the figures for any edge that is made of them are only a rough guide.", "The remaining notes are on the crystal's structure and ground state.", "A partly filled 5f shell has several states in r²SCAN, and a calculation can end in one that is up to 0.1 eV per atom above the lowest, with another gap and another ranking of the magnetic orders.", "The ground state's moments on neptunium are the spins alone, without the orbital moments that spin–orbit coupling brings. The real moments on neptunium, and their order, may be quite different, or they may vanish.", "r²SCAN puts the filled 5f levels of neptunium too high and the empty ones too low, so the real gap may be much wider than r²SCAN's, as it was by 1.5 to 2 eV in our tests of three dioxides.", "With spin–orbit coupling a gap in r²SCAN is usually too narrow, so it needn't be nearer the real one than the gap without.", "r²SCAN can choose the wrong magnetic order, or give one to a crystal that really has none."], "caution": "Some of these results are doubtful; see the notes after them.", "values": {"electron_mass_mₑ": 3.8, "electron_masses_by_direction_mₑ": {"along b": 2.1, "along c": 5.0, "along a": 8.7}, "electron_density_of_states_mass_mₑ": 3.6, "effective_density_of_conduction_states_at_300_K_per_cm3": 1.7e+20, "distance_to_the_next_conduction_band_of_its_spin_eV": 0.0, "hole_mass_mₑ": "over 50", "hole_masses_by_direction_mₑ": {"along b": "over 50", "along a": "over 50", "along c": "over 50"}, "hole_density_of_states_mass_mₑ": 39, "effective_density_of_valence_states_at_300_K_per_cm3": 6.1e+21, "distance_to_the_next_valence_band_of_its_spin_eV": 0.0}, "structure": {"cell": {"a": 7.413, "b": 7.768, "c": 10.662}, "sites": [["Rb", "4e", 0, 0.25, 0.6071], ["Np", "4a", 0, 0, 0], ["Ta", "4c", 0.25, 0.25, 0.25], ["O", "4e", 0, 0.25, 0.3069], ["O", "4e", 0, 0.25, 0.9255], ["O", "16j", 0.1958, 0.0669, 0.1248]], "relaxed_in": "r²SCAN", "starting_structure": "a calculated one from the Alexandria database"}, "ground_state": {"method": "r²SCAN", "program": "dft", "energy_above_hull_meV_per_atom": 24, "magnetic_order": "antiferromagnetic"}, "notes_on_the_results": {"notes": ["Holes: 3600 mₑ along b, 19000 along a and 36000 along c, with a harmonic mean of 8300. Their density-of-states mass, with all bands and valleys, is 38.8 mₑ. Two bands of one spin meet at the edge, to within 5 meV.", "The gap of these bands, 1.92 eV, is well under HSE06's, 3.43, so their edges may be other states than the real ones, or have other shapes.", "The magnetic cell is twice as large as the crystal's primitive cell. That folds the bands, so the next band can be the same one, brought from another wavevector.", "The remaining notes are on the crystal's structure and ground state.", "The ground state's band edges weren't searched for again with spin–orbit coupling, so its gap with that may be too wide."], "on_the_method": {"known_error": "We have no test on magnets or on bands as narrow as its electrons' and holes', whose masses depend strongly on the functional, and whose real carriers often hop as small polarons."}}, "run_times": {"this_property": ["r²SCAN single point with band energies, 8 runs (36 atoms, 64 k-points, spin-polarised): from 54 s (bands at 1 k-point) to 7.2 min (bands at 160 k-points) on 16 vCPUs (Intel Xeon), summing to 29 min.", "BoltzTraP2, band interpolation and Boltzmann transport (36 atoms, 32 bands, 201 irreducible k-points): 6 s on 4 vCPUs (Intel Xeon).", "Together these used 7.8 vCPU-hours."]}}